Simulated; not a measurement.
{"formula": "Na2C6O4Br2·4H2O", "space_group": "P-1", "property": "Seebeck coefficient against doping and temperature", "of": {"carriers": "holes"}, "method": {"name": "Boltzmann equation at a constant relaxation time, on r²SCAN's bands with spin–orbit coupling and without rVV10", "program": "The DFT code and BoltzTraP2 26.3.1", "known_error": "In our only tests with gaps over 1 eV in r²SCAN, on three oxides and TiCoSb, whose gaps reach 2.2 eV, it fell short of all 14 measured coefficients, typically by a third. Our checks add no k-points between the lines that a note describes, so a value can occasionally be off by several times what they show, above all where many bands cross near an edge, as in a supercell."}, "notes": ["Each mass is that of one parabolic band with as many holes and the same conductivity or Seebeck coefficient.", "While one sign of carrier conducts, the coefficient depends on how the relaxation time changes with energy, and not on its length. The second set of values has scattering in proportion to the density of states, which in doped crystals missed measurements by more, nearly always falling short, and sometimes had the wrong sign.", "The highest power factor is sought among the dopings of 10¹⁷ to 10²¹ per cm³ that give the coefficient the carriers' own sign, and leave the Fermi level within 0.5 eV of the gap.", "Doping only moves the Fermi level in the static crystal's bands, which is crude at 10²¹ per cm³. Phonon drag and polarons are left out, and whether the crystal can be so doped or so heated isn't calculated.", "The remaining notes are on the crystal's structure and ground state.", "The gap in r²SCAN+rVV10 is typically 20 to 30% too narrow, by our tests."], "caution": "Some of these results are doubtful; see the notes after them.", "values": {"net_doping_per_cm3": [1e+18, 1e+19, 1e+20, 1e+21], "seebeck_coefficient_microvolt_per_K": {"300 K": [702, 504, 304, null], "600 K": [733, 535, 335, 129], "900 K": [746, 549, 350, 144]}, "seebeck_coefficient_with_scattering_by_density_of_states_microvolt_per_K": {"300 K": [708, 509, 310, null], "600 K": [734, 536, 336, 129], "900 K": [750, 553, 354, 148]}, "seebeck_coefficient_by_axis_microvolt_per_K": {"best conducting": {"300 K": [702, 503, 304, null], "600 K": [732, 534, 335, null], "900 K": [null, null, null, null]}, "second": {"300 K": [708, 510, 311, 109], "600 K": [738, 539, 340, 131], "900 K": [744, 549, 350, null]}, "third": {"300 K": [667, 468, 272, null], "600 K": [null, null, null, null], "900 K": [null, null, null, null]}}, "conductivity_over_relaxation_time_1e18_per_ohm_m_s": {"300 K": [0.012, 0.12, 1.2, 10], "600 K": [0.0089, 0.089, 0.88, null], "900 K": [0.0069, 0.068, 0.67, null]}, "conductivity_over_relaxation_time_by_axis_1e18_per_ohm_m_s": {"best conducting": {"300 K": [0.032, 0.32, 3.1, 28], "600 K": [0.024, 0.24, 2.4, null], "900 K": [null, null, null, null]}, "second": {"300 K": [0.0035, 0.035, 0.34, 3.2], "600 K": [0.0028, 0.028, 0.27, 2.4], "900 K": [0.0022, 0.021, 0.21, null]}, "third": {"300 K": [6.6e-05, 0.00066, 0.0063, null], "600 K": [null, null, null, null], "900 K": [null, null, null, null]}}, "undoped_seebeck_coefficient_microvolt_per_K": {"900 K": 820}, "undoped_seebeck_coefficient_with_scattering_by_density_of_states_microvolt_per_K": {"900 K": 893}, "undoped_seebeck_coefficient_by_axis_microvolt_per_K": {"best conducting": {"900 K": null}, "second": {"900 K": 510}, "third": {"900 K": -846}}, "undoped_conductivity_over_relaxation_time_1e18_per_ohm_m_s": {"900 K": 0.00058}, "undoped_conductivity_over_relaxation_time_by_axis_1e18_per_ohm_m_s": {"best conducting": {"900 K": null}, "second": {"900 K": 0.00022}, "third": {"900 K": 7.3e-05}}, "undoped_carriers_of_each_sign_per_cm3": {"900 K": 7.9e+16}, "fermi_level_below_the_valence_band_top_eV": {"300 K": [-0.16, -0.1, -0.04, 0.04], "600 K": [-0.36, -0.24, -0.12, 0.02], "900 K": [-0.58, -0.4, -0.22, -0.02]}, "conductivity_mass_in_electron_masses": {"300 K": [2.4, 2.4, 2.4, 2.7], "600 K": [3.2, 3.2, 3.2, null], "900 K": [4.1, 4.1, 4.2, null]}, "seebeck_mass_in_electron_masses": {"300 K": [5.0, 5.0, 4.9, null], "600 K": [3.2, 3.2, 3.1, 2.5], "900 K": [2.4, 2.4, 2.3, 1.9]}, "highest_power_factor_over_relaxation_time_1e10_W_per_m_K2_s": {"300 K": null, "600 K": null, "900 K": null}, "doping_at_that_power_factor_per_cm3": {"300 K": null, "600 K": null, "900 K": null}, "seebeck_coefficient_at_that_power_factor_microvolt_per_K": {"300 K": null, "600 K": null, "900 K": null}, "gap_of_these_bands_eV": 1.58}, "structure": {"cell": {"a": 7.809, "b": 8.636, "c": 9.81, "alpha": 108.17, "beta": 111.77, "gamma": 93.84}, "sites": [["Na", "2i", 0.1468, 0.1491, 0.0014], ["Na", "2i", 0.3005, 0.0356, 0.6904], ["H", "2i", 0.0422, 0.8561, 0.3189], ["H", "2i", 0.0729, 0.0393, 0.342], ["H", "2i", 0.1769, 0.81, 0.905], ["H", "2i", 0.243, 0.8773, 0.0896], ["H", "2i", 0.3545, 0.8911, 0.3513], ["H", "2i", 0.3577, 0.0578, 0.3207], ["H", "2i", 0.4766, 0.289, 0.9861], ["H", "2i", 0.466, 0.8295, 0.9275], ["C", "2i", 0.2564, 0.518, 0.3601], ["C", "2i", 0.2488, 0.6587, 0.4747], ["C", "2i", 0.2667, 0.3627, 0.3753], ["C", "2i", 0.258, 0.3434, 0.524], ["C", "2i", 0.2539, 0.4859, 0.6399], ["C", "2i", 0.2557, 0.6434, 0.6292], ["O", "2i", 0.0193, 0.0649, 0.7242], ["O", "2i", 0.1446, 0.8729, 0.9897], ["O", "2i", 0.2378, 0.7984, 0.4634], ["O", "2i", 0.2789, 0.2364, 0.2771], ["O", "2i", 0.2537, 0.2012, 0.5295], ["O", "2i", 0.2594, 0.7746, 0.7331], ["O", "2i", 0.3945, 0.9497, 0.2946], ["O", "2i", 0.4365, 0.1768, 0.9782], ["Br", "2i", 0.2467, 0.5386, 0.1706], ["Br", "2i", 0.2425, 0.46, 0.8218]], "relaxed_in": "r²SCAN+rVV10", "starting_structure": "a measured one from the Crystallography Open Database"}, "ground_state": {"method": "r²SCAN+rVV10", "program": "dft", "energy_above_hull_meV_per_atom": 187, "magnetic_order": "none"}, "notes_on_the_results": {"notes": ["The bands have a gap of 1.58 eV, against a gap of 1.59 eV without spin–orbit coupling.", "Within 0.3 eV of their top, the valence bands have maxima at a point near k = (−0.38, 0.19, 0.19) (2 valleys) and at the zone-boundary point k = (0.5, 0, −0.5) (one valley, 0.15 eV lower). Here k is in the reciprocal axes of the conventional cell. Valleys with a barrier of under 15 meV between them count as one. Where two bands cross, the interpolation can make the crossing look like a valley.", "The sums count the calculated bands' states within 1.2 eV of the band edges, with BoltzTraP2's limit on the Fermi function's argument (fd._FD_XMAX) set to 60. For the second set, our script finds the mean squared velocity at each energy in bins of 0.005 meV, on up to eight randomly shifted k-meshes.", "BoltzTraP2 interpolated the bands from 1,796 k-points that symmetry leaves distinct, and misses further points near the edges by about 1 meV. The crystal's lattice planes lie up to 8.5 Å apart, so each k-point near a band edge was put on a line of 16 across the zone, at right angles to those planes. As a check, the sums were repeated with lines of half as many, and with a Fourier series that is smoother from one line to the next, each time with other random shifts. That changes the given tables of Seebeck coefficients and conductivities by 5% or less, with a coefficient's size taken as at least 86 μV/K and at most 500. Any that it changes by over 5%, or doesn't give, is null, as is an axis's coefficient wherever its conductivity is. So is any mass or power factor that rests on one, or itself changes by over 10%, or whose best doping isn't settled.", "The undoped values hang on the gap, and the coefficient above all on the assumption that electrons and holes have the same relaxation time. At 900 K they hold only for a perfect crystal, since a real one's defects can outnumber so few carriers. At 300 and 600 K so few carriers cross the gap that they aren't given.", "The values without an axis are for grains of all orientations side by side. In so low a symmetry the axes are the conductivity's principal ones, which are found anew at each doping and temperature. It can conduct under 5% as well along the third as it does at best, so the coefficient there is of little use.", "The remaining notes are on the crystal's structure and ground state.", "Its volume ends 6% smaller than in the measured structure from which it began. The calculation leaves out thermal and zero-point expansion."]}, "run_times": {"this_property": ["r²SCAN single point, 2 runs (52 atoms): 14 s (3×3×3 k-mesh) and 21 s (80 k-points) on 16 vCPUs (AMD EPYC).", "r²SCAN single point with band energies, 3 runs (52 atoms, 3×3×3 k-mesh): from 15 s (bands at 30 k-points) to 29 s (bands at 78 k-points) on 16 vCPUs (AMD EPYC), summing to 71 s.", "r²SCAN+SOC single point with band energies, 4 runs (52 atoms, 3×3×3 k-mesh): from 82 s (bands at 52 k-points) to 2.5 min (bands at 104 k-points) on 16 vCPUs (Intel Xeon), summing to 7.4 min.", "r²SCAN+SOC single point with band energies, 9 runs (52 atoms, 3×3×3 k-mesh): from 2.4 min (bands at 171 k-points) to 9.2 min (bands at 170 k-points) on 16 vCPUs (Intel Xeon), summing to 44 min.", "BoltzTraP2, band interpolation and Boltzmann transport, 3 runs (52 atoms, 8 bands): from 13 s (900 irreducible k-points) to 35 s (1,796 irreducible k-points) on 4 vCPUs (AMD EPYC), summing to 68 s.", "BoltzTraP2, band interpolation and search for valleys (52 atoms, 8 bands, 266 irreducible k-points): 4 s on 4 vCPUs (AMD EPYC).", "Together these used 14 vCPU-hours."]}}